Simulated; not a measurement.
{"formula": "ReSi", "space_group": "P2_13", "property": "relaxed structure and ground state", "method": {"name": "r²SCAN0", "program": "dft", "in_general": "The crystal is relaxed with density functional theory in a plane-wave PAW code, using r²SCAN0, a hybrid of r²SCAN with a quarter of exact exchange, with spin. DFT starts from a learned potential's guess (PET-MAD or PET-OMat) where that lies near the starting structure, and from the starting structure too where the guess goes far. A few collinear magnetic orders are tried wherever a moment survives, and the relaxation keeps the starting symmetry unless such an order lowers it. All this is at 0 K, for perfectly ordered crystals, without zero-point energy, spin–orbit coupling, a Hubbard U or long-range dispersion forces. Here r²SCAN relaxes each crystal first and searches its magnetic orders. r²SCAN0 then relaxes it again on a coarser k-mesh, and its energy is corrected to the usual mesh by the change that r²SCAN shows between the two. In HSE06, where we tested it, that leaves an error of about 2 meV per atom in an insulator, and up to 20 in a metal. Where both functionals give a crystal no moments and a gap of over 0.15 eV, and r²SCAN shows that the coarser mesh displaces its structure, that is corrected in the same way."}, "notes": ["r²SCAN0 began from r²SCAN's result, and ran on a coarser k-mesh. Its energy is corrected to the usual mesh by the change that r²SCAN shows between the two, which in a metal leaves it uncertain by 5 to 20 meV per atom."], "structure": {"cell": {"a": 4.736}, "sites": [["Re", "4a", 0.1159, 0.1159, 0.1159], ["Si", "4a", 0.4051, 0.4051, 0.4051]], "relaxed_in": "r²SCAN0", "starting_structure": "a measured one from the Crystallography Open Database", "before_relaxation": {"space_group": "P2_13", "cell": {"a": 4.775}, "sites": [["Re", "4a", 0.11, 0.11, 0.11], ["Si", "4a", 0.41, 0.41, 0.41]]}}, "values": {"volume_Å3_per_atom": 13.28, "density_g_per_cm3": 13.4, "formation_energy_eV_per_atom": -0.409, "band_gap_eV": 0.0, "magnetic_order": "none"}, "measured": ["Measured at an unlisted temperature: a = 4.775 Å (McNees and Searcy, Journal of the American Chemical Society 77, 5290, 1955; COD 4124670). The relaxed volume is 2.4% smaller. In the measured cell, the relaxed fractional coordinates put every atom within 0.05 Å of its measured place."], "notes_on_the_results": {"notes": ["Relaxed ReSi: space group P2_13, 8 atoms in the primitive cell, 13.28 Å³ per atom, 13.40 g/cm³", "Neighbours: Re has 7 Si (1 at 2.37, 3 at 2.48 and 3 at 2.66 Å) and 6 Re at 2.90 Å. Si has 7 Re (1 at 2.37, 3 at 2.48 and 3 at 2.66 Å). The shortest Si–Si distance is 2.93 Å.", "Formation energy: −0.409 eV per atom, from hcp Re (space group P6_3/mmc) and Si (space group Fd-3m).", "Magnetism: no moments. No lower state with moments came from a search in r²SCAN, or from a start with high spins in r²SCAN0.", "r²SCAN had relaxed the crystal to 13.55 Å³ per atom.", "Band gap (r²SCAN0): none, so it is a metal."]}, "run_times": {"this_calculation": ["r²SCAN single point, 8 runs (8 atoms): from 4 s (108 k-points) to 9 s (432 k-points, spin-polarised, light settings) on 4 vCPUs (AMD EPYC), summing to 55 s.", "r²SCAN single point, 5 runs (spin-polarised, light settings): from 9 s (8 atoms, 432 k-points) to 24 s (16 atoms, 216 k-points) on 16 vCPUs, summing to 75 s.", "r²SCAN relaxation (8 atoms, 432 k-points, 4 steps): 8 s on 4 vCPUs (AMD EPYC).", "r²SCAN0 single point, 3 runs (8 atoms, 108 k-points): from 14 s to 51 s (spin-polarised) on 16 vCPUs (AMD EPYC), summing to 1.8 min.", "r²SCAN0 relaxation (8 atoms, 108 k-points, 5 steps): 44 s on 16 vCPUs (AMD EPYC).", "Together these used 65 vCPU-minutes."]}}